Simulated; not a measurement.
{"formula": "V2MoZn", "space_group": "P4/mmm", "property": "orbital make-up of the electronic states", "method": {"name": "r²SCAN, with Löwdin's projections of the states", "program": "our DFT code", "known_error": "In our tests on 61 crystals, our DFT code and VASP agreed within 0.05 eV on a centre and 1 point on a share nine times in ten, but another choice of orbitals often changes a share by 10 to 60% of itself, and typically moves a centre by 0.1 eV, or by 0.3 for an early metal's d and 0.7 for a metal's p."}, "notes": ["Our DFT code projects the states on free atoms' orbitals, made orthogonal by Löwdin's method, and our own script averages over energy, so counts and shares are approximate.", "A shell's centre is the mean energy of the middle 80% of its filled states, over all its element's atoms, and its marks are the means around their 10% and 90% points. Its count includes its share of the bonds, so a formally empty shell has one too.", "In our tests against measurement (in arXiv:1505.05245 and arXiv:2007.11150), r²SCAN put the d states of Zn and Cd 1.6 to 3.2 eV too high.", "Energies are from the Fermi level, and states are counted down to −17 eV. A shell may have gaps between its marks, so its centre is a mean and needn't be a level. Weight in a distant band can pull a mark far out, and the centre too.", "Densities of states are of both spins, and are converged to about 5%, except beside narrow peaks and in dips. Those at the Fermi level are averaged over about 0.1 eV, so beside a steep edge they take in its tail.", "The rest of the states lies in shells that aren't named, such as most elements' outer s, or in no orbital, as between the atoms. Most metals' empty p shells aren't projected on, so their neighbours' counts and shares take in part of that weight.", "The remaining notes are on the crystal's structure and ground state.", "r²SCAN can give a metal moments that are too large, or that the real one lacks, and can choose the wrong order."], "values": {"filled_shells": {"V 3d": {"electrons_per_atom": 4.0, "centre_eV": -1.74, "lower_mark_eV": -3.8, "upper_mark_eV": -0.5}, "Mo 4d": {"electrons_per_atom": 5.5, "centre_eV": -2.46, "lower_mark_eV": -4.0, "upper_mark_eV": -1.0}, "Zn 3d": {"electrons_per_atom": 9.9, "centre_eV": -7.23, "lower_mark_eV": -7.4, "upper_mark_eV": -7.0}}, "states_at_the_fermi_level_per_eV_per_atom": 0.33, "mean_states_per_eV_per_atom_in_ranges_from_the_fermi_level": {"−1.5 to 0 eV": 0.92, "−0.3 to 0 eV": 0.33, "0 to 0.3 eV": 0.54, "0 to 1.5 eV": 0.98}, "shares_at_the_fermi_level_percent": {"V 3d": 64, "Mo 4d": 12, "Zn 3d": 1, "the rest": 24}, "states_at_the_fermi_level_per_eV_per_atom_of_its_element": {"V 3d": 0.42, "Mo 4d": 0.16, "Zn 3d": 0.009}}, "structure": {"cell": {"a": 3.108, "c": 5.861}, "sites": [["V", "2g", 0, 0, 0.2417], ["Mo", "1c", 0.5, 0.5, 0], ["Zn", "1d", 0.5, 0.5, 0.5]], "relaxed_in": "r²SCAN", "starting_structure": "a calculated one from the Alexandria database"}, "ground_state": {"method": "r²SCAN", "program": "our DFT code", "energy_above_hull_meV_per_atom": 59, "magnetic_order": "antiferromagnetic"}, "notes_on_the_results": {"notes": ["Within 1.5 eV of the Fermi level the density of states, per eV and atom and averaged over about 0.1 eV, is highest (1.64) at +1.10 eV. It stays above half of that from +0.33 to +1.38 eV. Within 1.5 eV of the Fermi level it is lowest (0.24) at −0.10 eV."]}, "run_times": {"this_property": ["Our DFT code, r²SCAN single point with density of states (4 atoms, 726 k-points, 4,851-point k-mesh for the density of states, spin-polarised): 72 s on 4 vCPUs (AMD EPYC)."]}}